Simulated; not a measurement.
{"formula": "C3H7O8Yb", "space_group": "P-1", "property": "band gap", "method": {"name": "HSE06, without phonons or spin–orbit coupling", "program": "dft", "known_error": "We have no test on such magnets, and in our tests on 44 magnetic insulators of 3d metals HSE06 missed the measured gap by 0.7 eV on average."}, "notes": ["The least direct gap is taken within one spin.", "Spin–orbit coupling, which is left out, splits a partly filled f shell, and may change this gap markedly.", "Coordinates of k are in the reciprocal axes of the conventional cell.", "The remaining notes are on the crystal's structure and ground state.", "r²SCAN binds trivalent Yb too weakly, by about 0.6 eV for each Yb atom beyond its usual error, and divalent YbCl₂ by 0.4, in our tests against measurement. It also puts Yb's filled 4f levels too high, which narrows the gap of a compound of divalent Yb or closes it.", "r²SCAN+rVV10 can choose the wrong magnetic order, or give one to a crystal that really has none."], "caution": "The crystal's structure or ground state is in some doubt; see the notes after the results.", "values": {"band_gap_eV": 4.78, "gap_type": "between opposite spins", "valence_top_at": "zone-boundary point k = (0.5, 0, 0.5)", "conduction_bottom_at": "zone-boundary point k = (0.5, 0.5, 0.5)", "least_direct_gap_eV": 4.8, "least_direct_gap_at": "zone-boundary point k = (0.5, 0, 0.5)", "band_gap_with_spin_orbit_eV": null}, "structure": {"cell": {"a": 6.468, "b": 6.404, "c": 9.266, "alpha": 72.61, "beta": 87.35, "gamma": 81.76}, "sites": [["Yb", "2i", 0.2453, 0.2473, 0.25], ["H", "2i", 0.0934, 0.7002, 0.0748], ["H", "2i", 0.0975, 0.203, 0.5521], ["H", "2i", 0.236, 0.8687, 0.7892], ["H", "2i", 0.3012, 0.6179, 0.4358], ["H", "2i", 0.3043, 0.2176, 0.8398], ["H", "2i", 0.3432, 0.6755, 0.0757], ["H", "2i", 0.3438, 0.208, 0.5619], ["C", "2i", 0.2582, 0.7279, 0.7419], ["C", "2i", 0.2834, 0.7951, 0.3765], ["C", "2i", 0.2941, 0.214, 0.9589], ["O", "2i", 0.0997, 0.6415, 0.7299], ["O", "2i", 0.1043, 0.9067, 0.3584], ["O", "2i", 0.1232, 0.1901, 0.0301], ["O", "2i", 0.2197, 0.612, 0.1289], ["O", "2i", 0.2233, 0.2501, 0.4927], ["O", "2i", 0.4395, 0.6642, 0.7038], ["O", "2i", 0.4428, 0.89, 0.3282], ["O", "2i", 0.4523, 0.2367, 0.0242]], "relaxed_in": "r²SCAN+rVV10", "starting_structure": "a calculated one from the Materials Project"}, "ground_state": {"method": "r²SCAN+rVV10", "program": "dft", "energy_above_hull_meV_per_atom": 82, "band_gap_eV": 1.01, "band_gap_with_spin_orbit_eV": 0.8, "magnetic_order": "ferromagnetic", "kind_of_order_is_decided_in_this_method": false}, "notes_on_the_results": {"notes": ["The valence top is in the majority spin, and the conduction bottom in the other.", "HSE06 with spin–orbit coupling isn't set up here for magnets. The change that the coupling makes in r²SCAN+rVV10 would leave a gap of 4.58 eV, but what it does to this partly filled shell there needn't hold in HSE06.", "The remaining notes are on the crystal's structure and ground state.", "The magnetic order is undecided, since the lowest states are too close to rank with confidence."]}, "run_times": {"this_property": ["HSE06 single point with band energies (38 atoms, 24 k-points, bands at 6 k-points, spin-polarised): 41 min on 16 vCPUs (AMD EPYC)."]}}